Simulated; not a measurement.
{"conductor": "Rh (fcc)", "grain_boundary": "asymmetric 51.7° boundary (6 -8 5)/(2 0 -1) (Σ25)", "series": ["Asymmetric high-angle grain boundaries in Rh (fcc)", "The asymmetric 51.7° boundary (6 -8 5)/(2 0 -1) (Σ25) in cubic conductors"], "method_of_the_energies": "Plane-wave PAW DFT in our DFT code, at 0 K, without vibrations or spin–orbit coupling. The periodic cell has 172 atoms, and two boundaries about 15 Å apart, which an inversion makes alike. r²SCAN relaxed its atoms (to 0.015 eV/Å, on a coarser mesh, and without the program's test for saddles) and its third vector. The energies are single points on a mesh of 24 k-points in the whole zone, in a single layer along the normal, with a Gaussian smearing of 0.15 eV extrapolated to none, and with the search for lower electronic states on. Those in PBEsol and RPBE are on r²SCAN's structures, scaled evenly to each method's own bulk volume. The plane waves fade out smoothly around 450 eV in r²SCAN, 450 eV in PBEsol and 450 eV in RPBE. The boundary's energy is the excess over the perfect crystal, on the same k-points in the plane, so that much of their error cancels.", "method_of_the_resistance": "Landauer transmission at zero bias between two semi-infinite perfect crystals, from plane-wave PAW DFT in our DFT code, in r²SCAN, PBEsol and LAK (the meta-GGA of Lebeda, Aschebrock and Kümmel), all on one structure. The junction's potential comes from a slab of 267 atoms, with about 15 Å or more of each crystal, k-points that span 38 Å or more, a Gaussian smearing of 0.1 eV and no search for lower electronic states. Each crystal's potential comes from a bulk run of its own. The plane waves fade out smoothly around 450 eV in r²SCAN, 360 eV in PBEsol and 570 eV in LAK. The conductance per area, G, is averaged over the electrons' energies at 300 K, with the atoms at rest, and is summed over 58 inequivalent k-points in r²SCAN, on a fixed mesh of 14×8. With G₁ and G₂ the perfect crystals' ballistic conductances, the specific resistance is 1/G − (1/G₁ + 1/G₂)/2, a formula that takes the arriving electrons' directions to be randomised. 1 fΩ m² is 10⁻¹⁵ Ω m². The junction is one boundary of the periodic cell, cut midway to the next on each side, and not relaxed again. The program's second, refined self-consistent run was left out.", "structure_found_by": "Learned potentials only proposed the structures. 2 independent searches, and one more from their best, made 2,755 trials on the learned NEP89 and PET-MAD-XS, many with annealing, that varied the grains' slide and the boundary's number of atoms. The learned PET-MAD ranked the best. r²SCAN relaxed 5 candidates, and this is the lowest that ended soundly, as the relaxation's mesh ranked them. No larger repeat was tried, and the search kept the boundary to a layer about 10 Å thick.", "tests": "These tests began from our usual meshes, which have a single layer of k-points along the normal. We tested one randomly drawn high-angle boundary in each of nine conductors, in r²SCAN. Grains about 1.7 times as thick changed the energy by at most 3%. Outside MoSi2, they changed the resistance by 4% in Cu and by under 2% in the rest. In six, 18 Å of each crystal in place of 11, and a finer sum over k-points, each changed the resistance by under 1%. MoSi2's changed by 7% with a longer slab and by 2% with a finer sum. Searches twice as long, from other seeds, changed the energy by at most 1.9% for eight boundaries in elemental metals and eight in compounds, but two of their resistances by 5 and 9%. For one boundary each in CoAl, RhAl, IrAl, NiSi and NiSi2, 22 Å of each crystal in place of 15 changed the resistance by at most 0.4%, though a crystal's potential had strayed by up to 0.5 eV. On 15 ordered grain boundaries in 11 conductors, 25 Å of each crystal in the slab changed the resistance by at most 0.5%. As a second code, SIESTA with TBtrans repeated 21 of our smaller general boundaries and faults in PBEsol, on the same structures and by the same formula. Of those, 9 had guests, and all were drawn at random. Our DFT code's whole resistance differed from SIESTA's by a median 0.9%, and by at most 19%.", "lab_check": "This method missed its lab check. As a share of what measured polycrystals show for each boundary crossed, which is itself uncertain by up to twofold, the median resistance of three to five clean general boundaries was about 110% in Al, 30% in Cu and 30% in Ni. Against less certain measurements it was about 110% in Ag, 50% in Au and 90% in Mo. In Zn the search gave too few boundaries to compare. Earlier studies by this method missed too, as real boundaries in bulk metals resisted more than the calculated ones. These energies haven't been compared with measurements.", "geometry": {"chosen": "At random, from the boundaries with unlike planes on the two sides that fit a small periodic cell, are turned by over 15° and lie over 10° from a symmetric one, leaving out those near Σ3 to Σ11. It stands for a general boundary, but isn't a draw from a real film's.", "lower grain": {"plane": "(6 -8 5)", "along_x": "[3 1 -2]"}, "upper grain": {"plane": "(2 0 -1)", "along_x": "[-1 3 -2]"}, "disorientation_deg": 51.7, "that_smallest_equivalent_rotation's_axis_from_the_boundary's_normal_deg": 59, "sigma": 25, "largest_strain_of_either_grain_in_the_plane_percent": 0.0, "r²SCAN_lattice_constants_A": [3.801, 3.801, 3.801]}, "energy_J_m2": {"r²SCAN": 1.52, "PBEsol": 1.68, "RPBE": 1.37}, "resistance": {"r²SCAN": {"specific_resistance_fOhm_m2": 0.432, "conductance_per_fOhm_m2": 1.153, "perfect_crystal's_ballistic_conductance_per_fOhm_m2": {"lower grain": 2.25, "upper grain": 2.35}, "percent_of_channels_reflected": {"lower grain": 48.7, "upper grain": 51.0}, "percent_that_must_reflect_for_want_of_a_channel_at_the_same_wavevector_of_this_cell": {"lower grain": 1.0, "upper grain": 6.0}, "change_in_the_resistance_on_every_other_k_point_percent": -0.1}, "PBEsol": {"specific_resistance_fOhm_m2": 0.442, "conductance_per_fOhm_m2": 1.137, "perfect_crystal's_ballistic_conductance_per_fOhm_m2": {"lower grain": 2.24, "upper grain": 2.34}, "percent_of_channels_reflected": {"lower grain": 49.2, "upper grain": 51.4}, "percent_that_must_reflect_for_want_of_a_channel_at_the_same_wavevector_of_this_cell": {"lower grain": 1.0, "upper grain": 6.0}, "change_in_the_resistance_on_every_other_k_point_percent": -0.2}, "LAK": {"specific_resistance_fOhm_m2": 0.42, "conductance_per_fOhm_m2": 1.173, "perfect_crystal's_ballistic_conductance_per_fOhm_m2": {"lower grain": 2.26, "upper grain": 2.37}, "percent_of_channels_reflected": {"lower grain": 48.1, "upper grain": 50.5}, "percent_that_must_reflect_for_want_of_a_channel_at_the_same_wavevector_of_this_cell": {"lower grain": 1.0, "upper grain": 5.0}, "change_in_the_resistance_on_every_other_k_point_percent": -0.2}}, "its_range_across_methods_as_percent_of_their_mean": 5.2, "resistivity_that_one_such_boundary_across_a_line_every_10_nm_would_add_uOhm_cm": {"r²SCAN": 4.32, "PBEsol": 4.42, "LAK": 4.2}, "resistance_over_that_of_a_wall_that_scatters_every_electron_at_random": {"r²SCAN": 0.99, "PBEsol": 1.0, "LAK": 0.97}, "copper_by_the_same_methods": {"of": "the same boundary", "specific_resistance_fOhm_m2": {"r²SCAN": 0.184, "PBEsol": 0.184, "LAK": 0.189}, "this_one's_over_that": {"r²SCAN": 2.3, "PBEsol": 2.4, "LAK": 2.2}}, "another_form_of_this_boundary": {"about": "In r²SCAN, the next form, as the relaxation's mesh ranked them.", "energy_J_m2": 1.52, "specific_resistance_fOhm_m2": 0.427}, "the_boundary": {"about": "In r²SCAN, against the perfect crystal with as many atoms. An atom is disturbed if its dozen or so nearest neighbours lie, as a root mean square, over 0.27 Å from their places on either side.", "repeat's_area_A2": 80.8, "excess_volume_A3_per_A2": 0.31, "disturbed_atoms_per_nm2": 33.4, "thickness_of_their_layer_A": 6.2, "change_in_pairs_within_3.24_A_per_nm2": {"Rh–Rh": -24.8}, "shortest_distances_A": {"Rh–Rh": {"here": 2.37, "in_the_bulk": 2.69}}, "roomiest_hole's_distance_to_its_atoms_A": {"here": 2.2, "in_the_bulk": 1.9}}, "structure": {"repeat_in_the_plane_A": [[7.1103, 0.0, 0.0], [1.0158, 11.3565, 0.0]], "lower_crystal": {"fills_the_heights_below_A": -0.085, "vectors_A": [[-7.1103, 0.0, 0.0], [-1.0158, -11.3565, 0.0], [2.5394, -0.8631, 0.17]], "atoms_A": [["Rh", 0.0, 0.0, 0.0]]}, "atoms_between_A": [["Rh", 0.0, 0.0, 0.0], ["Rh", 3.544, 10.486, 0.182], ["Rh", 6.096, 9.637, 0.388], ["Rh", 1.526, 8.749, 0.563], ["Rh", 4.061, 7.903, 0.731], ["Rh", 6.591, 7.043, 0.864], ["Rh", 2.035, 6.181, 1.054], ["Rh", 4.567, 5.31, 1.177], ["Rh", 7.109, 4.462, 1.323], ["Rh", 2.555, 3.591, 1.498], ["Rh", 5.096, 2.732, 1.659], ["Rh", 0.508, 1.871, 1.815], ["Rh", 3.056, 1.003, 1.983], ["Rh", 5.594, 0.143, 2.212], ["Rh", 2.026, 10.625, 2.388], ["Rh", 4.55, 9.771, 2.57], ["Rh", 7.113, 8.899, 2.766], ["Rh", 2.538, 8.052, 3.01], ["Rh", 5.067, 7.158, 3.079], ["Rh", 7.605, 6.344, 3.222], ["Rh", 3.06, 5.455, 3.421], ["Rh", 5.606, 4.583, 3.577], ["Rh", 1.003, 3.727, 3.654], ["Rh", 3.614, 2.868, 3.854], ["Rh", 6.111, 2.027, 4.039], ["Rh", 1.54, 1.14, 4.155], ["Rh", 4.062, 0.276, 4.382], ["Rh", 7.626, 10.769, 4.619], ["Rh", 3.03, 9.908, 4.858], ["Rh", 5.577, 8.998, 4.882], ["Rh", 1.023, 8.22, 5.343], ["Rh", 3.558, 7.322, 5.399], ["Rh", 1.368, 5.531, 5.468], ["Rh", 6.103, 6.428, 5.485], ["Rh", 4.13, 4.671, 5.786], ["Rh", 2.069, 3.031, 5.895], ["Rh", 7.19, 1.468, 6.296], ["Rh", 4.61, 2.168, 6.332], ["Rh", 2.541, 0.555, 6.526], ["Rh", 5.944, 10.821, 6.664], ["Rh", 6.681, 4.054, 6.747], ["Rh", 1.48, 10.269, 7.139], ["Rh", 5.456, 8.15, 7.317], ["Rh", 2.556, 5.91, 7.488], ["Rh", 0.926, 7.891, 8.05], ["Rh", 5.053, 5.643, 8.092], ["Rh", 3.958, 10.08, 8.202], ["Rh", 1.899, 3.416, 8.255], ["Rh", 5.946, 1.063, 8.358], ["Rh", 4.482, 3.127, 8.877], ["Rh", 1.41, 0.859, 8.917], ["Rh", 7.527, 5.404, 8.93], ["Rh", 6.528, 9.915, 9.011], ["Rh", 3.489, 7.677, 9.01], ["Rh", 1.927, 9.681, 9.812], ["Rh", 6.051, 7.429, 9.819], ["Rh", 7.022, 2.896, 9.829], ["Rh", 3.912, 0.599, 9.835], ["Rh", 3.011, 5.143, 9.873], ["Rh", 5.519, 4.92, 10.661], ["Rh", 1.446, 7.195, 10.665], ["Rh", 2.469, 2.634, 10.676], ["Rh", 4.486, 9.466, 10.716], ["Rh", 6.523, 0.364, 10.735], ["Rh", 4.987, 2.424, 11.489], ["Rh", 0.947, 4.712, 11.519], ["Rh", 1.924, 0.144, 11.524], ["Rh", 3.998, 6.967, 11.535], ["Rh", 7.027, 9.228, 11.557], ["Rh", 0.429, 2.197, 12.376], ["Rh", 2.456, 9.008, 12.384], ["Rh", 6.523, 6.732, 12.384], ["Rh", 5.499, 11.286, 12.389], ["Rh", 3.482, 4.454, 12.4], ["Rh", 6.016, 4.241, 13.218], ["Rh", 1.954, 6.512, 13.233], ["Rh", 2.963, 1.968, 13.24], ["Rh", 4.997, 8.778, 13.25], ["Rh", 8.039, 11.045, 13.26], ["Rh", 5.5, 1.751, 14.058], ["Rh", 3.464, 10.832, 14.064], ["Rh", 1.437, 4.017, 14.071], ["Rh", 4.486, 6.283, 14.078], ["Rh", 7.537, 8.552, 14.089], ["Rh", 0.926, 1.521, 14.922], ["Rh", 7.022, 6.057, 14.923], ["Rh", 6.009, 10.601, 14.931], ["Rh", 3.98, 3.788, 14.938], ["Rh", 2.967, 8.324, 14.939]], "upper_crystal": {"fills_the_heights_above_A": 15.355, "vectors_A": [[3.0473, 2.2713, 0.0], [-1.0157, 4.5426, 0.0], [-0.5079, -2.4984, 0.8498]], "atoms_A": [["Rh", 8.041, 1.516, 14.931]]}}, "run_times": ["r²SCAN relaxation of the bulk, in our DFT code (1 atoms): 8 s on 16 vCPUs (AMD EPYC).", "search for the boundary's low forms, on the learned potentials NEP89, PET-MAD-XS and PET-MAD, 3 runs: 1,857 to 1,915 s each on 32 vCPUs (AMD EPYC, Intel Xeon).", "r²SCAN relaxation of a form of the boundary, in our DFT code, 5 runs (172 to 178 atoms): 250 to 781 s each on 16 vCPUs (Intel Xeon, Intel Xeon 6975P-C).", "r²SCAN single points of the grains' perfect crystals, in our DFT code, 2 runs (1 atoms): 6 to 59 s each on 16 vCPUs (AMD EPYC, Intel Xeon).", "r²SCAN single point of the bicrystal, in our DFT code, 2 runs (172 to 177 atoms): 1,269 to 2,855 s each on 32 vCPUs (AMD EPYC 9755, Intel Xeon).", "PBEsol relaxation of the bulk, in our DFT code (1 atoms): 6 s on 16 vCPUs (AMD EPYC).", "PBEsol single point of the bicrystal, in our DFT code (172 atoms): 2,229 s on 32 vCPUs (AMD EPYC 9755).", "PBEsol single points of the grains' perfect crystals, in our DFT code (1 atoms): 20 s on 16 vCPUs (AMD EPYC).", "RPBE relaxation of the bulk, in our DFT code (1 atoms): 6 s on 16 vCPUs (AMD EPYC).", "RPBE single point of the bicrystal, in our DFT code (172 atoms): 991 s on 32 vCPUs (AMD EPYC 9755).", "RPBE single points of the grains' perfect crystals, in our DFT code (1 atoms): 33 s on 16 vCPUs (Intel Xeon).", "r²SCAN transmission in our DFT code, 2 runs (267 atoms): 9,527 to 13,874 s each on 32 vCPUs (AMD EPYC 9755, Intel Xeon).", "PBEsol transmission in our DFT code (267 atoms): 3,366 s on 32 vCPUs (Intel Xeon).", "LAK transmission in our DFT code, in which at least one calculation stopped for want of memory (267 atoms): 700 s on 32 vCPUs (Intel Xeon).", "LAK transmission in our DFT code (267 atoms): 247 s on one H100."]}